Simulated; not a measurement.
{"film": "amorphous In–Ga–Zn oxide (In:Ga:Zn = 5:1:3)", "defect": "one added H", "method": "Plane-wave PAW DFT in VASP 6.6.1, with the potentials In_d, Ga_d_GW, Zn, O and H, at 450 eV, in a periodic amorphous cell of about 72 metal atoms, made self-consistent at the one k-point (¼, ¼, ¼). Each run begins with a rough one in PBEsol, which in a charged cell gives a BRMIX warning, as it starts from neutral atoms. Every run is a single point at a structure that r²SCAN relaxed in our DFT code, in a cell that a learned potential had quenched. A defect's structure is a minimum from a search about one site. It needn't be the lowest there, nor its charge the stable one. The cell has one defect for about 100 O, and a uniform background cancels any charge. Its O are matched to the perfect film's by the least movement, which also names any vacant site, and a distance from the defect is from the nearest of that site and its H. r²SCAN and LAK are meta-GGAs, and HSE06 is a screened hybrid. A shift is a core electron's binding energy, as XPS sees it, less its element's mean in the perfect cell. An initial-state shift has no hole, and is that of the depth of r²SCAN's 1s level, for the metals too. A shift with the hole comes from the cost in total energy of taking an electron from one atom's O 1s, In 3d, Ga 2p or Zn 2p shell and out of the cell, while the valence electrons relax, without spin, and the atoms and the other core electrons are held. That cost less the 1s level's depth is set against its mean over eight O, or two atoms of that metal, drawn at random from the perfect cell, and the difference is added to the initial-state shift. A defect's cell is aligned with the perfect one on the levels of the half of the atoms that lie furthest from the defect. The atoms described are any hydroxyl's O, the nearest metal to any H on metal and, where electrons are trapped, the nearby metal or pair of metals whose spheres gain most s electrons in r²SCAN. Beside an H, those must also match the metals that hold the electrons in our DFT code. If that leaves no O or no metal, the most changed one is added, which is that within 4 Å whose 1s level the defect moves most, up or down. In, Ga and Zn count as bonded to O within 2.65, 2.35 and 2.5 Å, and to H within 2.45, 2.2 and 2.25, and H to O within 1.3.", "film's_making": "The film is modelled by 6 cubic, periodic and stoichiometric cells of 168 atoms, with no surface and no hydrogen of their own. A learned potential cooled each from a melt, at 10 K/ps from 1,900 to 700 K, at no pressure. 2 more of this film's cells were dropped for beginning to crystallise. r²SCAN relaxed the cells to zero pressure, though a cube keeps a shear stress of about 1 GPa, and aged them: it put a vacancy (neutral, and +2) or a proton at each O, or a hydride beside each metal atom, relaxed, undid that and relaxed again, and kept any form that was over 0.04 eV lower with no O–O or metal–metal bond. A wider search can still find lower ones. A sputtered or ALD film isn't made so, and its structure may differ.", "known_errors": "An initial-state shift can have the wrong sign beside a defect: in our first 450 or so defects, r²SCAN's hole added 0.4 to 1.0 eV at a hydroxyl, and took 0.3 to 1.0 eV from a metal with trapped electrons, 0.2 ± 0.1 from a hydride's metal and 0.1 ± 0.2 from an O beside a vacancy. Beside a charged defect that was alone, with no free carriers, the shifts would be roughly 0.2 eV higher for each positive charge and lower for each negative one, which can be 100% of them, and that isn't added. The few drawn atoms leave the zero of the shifts with a hole unsure by about 0.04 eV, or 8% of a shift of 0.5 eV. In five defects' cells, a cutoff of 600 eV or four k-points moved r²SCAN's shifts by at most 0.01 eV, or 2% of their mean size. Between gases, such shifts were within about 5% of those of PySCF with all electrons, though each metal had only two or three gases. No larger cell was tried, and no second code has repeated a film.", "lab_check": "Against hydroxyls' measured O 1s shifts in eight crystalline hydroxides and oxyhydroxides, r²SCAN's were 14% (0.16 eV) off on average, mostly too small, which passes our bar of 25%. LAK's and HSE06's were 12% off. In amorphous InGaZnO₄, ZnGa₂O₄ and ZnAl₂O₄, seven separations of O 1s from a metal's line, less the same in that metal's own oxide, were 92% (0.23 eV) off in r²SCAN, which misses that bar, though the sources themselves scatter by 0.1 to 0.3 eV. The shifts of metal–metal bonds in GaSe and InSe had the right sign and were 33% too small, but are too few for a test. No shift at a vacancy or a hydride was checked.", "series": "XPS shifts: added H atoms in amorphous In–Ga–Zn oxide (In:Ga:Zn = 5:1:3)", "cell": {"name": "cell 6, site 130", "atoms_with_no_defect": "In40 Ga8 Zn24 O96", "side_Å": 12.89, "film's_density_g/cm³": 6.31}, "charge": "−1", "hydrogen_is": "H on metal", "atoms_within_4_Å_of_the_defect_or_described_below,_by_their_numbers_in_this_cell,_xyz_in_Å": "H 168: 0.00 0.00 0.00; Zn 58: -0.43 -0.24 1.61; In 22: 1.01 1.33 -0.89; O 74: 0.32 -2.27 0.69; O 159: -0.92 2.42 -0.22; Zn 69: -0.85 -2.32 -0.86; O 130: 1.76 1.68 1.11; O 114: -0.36 -1.35 -2.38; O 153: -2.35 0.50 1.50; O 102: 2.21 -0.19 -1.99; In 5: 2.36 -2.05 0.50; O 119: -0.14 1.07 3.08; O 155: -2.76 -1.74 -0.47; In 38: -0.01 2.77 1.84; Ga 45: -1.04 0.10 -3.16; O 136: 0.24 1.46 -3.00; O 165: -1.28 -1.69 2.66; Zn 57: -2.80 -1.42 1.41; Zn 53: 1.47 -1.98 -2.73; O 109: 3.69 -0.42 0.37; In 35: -3.02 2.17 0.47; Zn 50: 1.84 0.63 3.24; O 91: 2.67 -1.13 2.64; O 156: -2.76 0.61 -2.73; O 134: 1.93 3.21 -1.38", "about_this_form": ["This form came from a search for H on metal, which usually isn't the lowest at this charge: in r²SCAN a hydroxyl beside a metal–metal bond is often lower.", "The film doesn't go back once this defect is undone, so its changes include a lasting rearrangement."], "atoms": [{"line": "O 1s of atom 130", "is": "the most changed O within 4 Å", "neighbours_(and_how_many_O_each_metal_has)": "In at 2.14 Å (6 O), In at 2.17 Å (5 O), In at 2.20 Å (6 O), Zn at 2.38 Å (5 O)", "from_the_defect_Å": 2.68, "in_the_perfect_film": "In at 2.12 Å (6 O), In at 2.24 Å (6 O), In at 2.24 Å (6 O), Zn at 2.48 Å (5 O)", "moved_from_there_Å": 0.35, "initial-state_shift_in_r²SCAN_eV": -0.54, "of_which_the_change_from_the_perfect_film_eV": -0.45, "shift_with_the_hole_eV": {"r²SCAN": -0.77, "LAK": -0.77, "HSE06": -0.78}}, {"line": "Zn 2p of atom 58", "is": "the nearest metal to an H on metal", "neighbours": "O at 1.98, 2.00, 2.06 and 2.35 Å; H at 1.68 Å; nearest metal Zn at 2.65 Å", "from_the_defect_Å": 1.68, "in_the_perfect_film": "O at 1.96, 1.97, 2.03 and 2.05 Å; nearest metal Zn at 2.68 Å", "moved_from_there_Å": 0.23, "initial-state_shift_in_r²SCAN_eV": 0.46, "of_which_the_change_from_the_perfect_film_eV": 0.05, "shift_with_the_hole_eV": {"r²SCAN": 0.18, "LAK": 0.16, "HSE06": 0.17}}], "other_atoms_within_4_Å": {"columns": "the atom (and its neighbours), its distance from the defect in Å, its initial-state shift in r²SCAN, and the change in that from the perfect film, in eV", "rows": ["In 22 (5 O and 1 H, was 6 O) 1.89 0.12 0.09", "O 74 (In2Zn2) 2.40 0.03 -0.39", "O 159 (In4) 2.60 0.05 -0.09", "Zn 69 (4 O) 2.62 -0.28 -0.46", "O 114 (GaZn2, was InGaZn) 2.76 -0.63 -0.26", "O 153 (In2Zn2) 2.84 -0.42 -0.16", "O 102 (In2Zn2) 2.98 -0.12 -0.03", "In 5 (5 O) 3.16 0.01 -0.07", "O 119 (In2Zn3, was InZn3) 3.26 -0.19 -0.14", "O 155 (In2Zn2) 3.30 0.29 0.08", "In 38 (6 O) 3.32 -0.31 -0.23", "Ga 45 (4 O) 3.33 -0.30 -0.12", "O 136 (In2GaZn) 3.35 0.24 0.10", "O 165 (In2Zn2) 3.40 -0.26 0.02", "Zn 57 (5 O, was 4 O) 3.44 0.01 -0.02", "Zn 53 (4 O) 3.68 -0.17 -0.34", "O 109 (In3Zn) 3.73 -0.47 -0.09", "In 35 (5 O) 3.75 0.11 0.05", "Zn 50 (5 O) 3.78 -0.14 -0.15", "O 91 (In2Zn2) 3.92 -0.04 0.02", "O 156 (InGaZn) 3.93 0.17 -0.03", "O 134 (In3) 3.99 -0.28 0.05"]}, "initial-state_shifts_in_r²SCAN_of_the_cell's_96_O": {"mean_change_from_the_perfect_film_of_the_14_within_4_Å_eV": -0.1, "greatest_eV": {"here": 0.55, "at_the_same_sites_in_the_perfect_film": 0.65}, "number_over_+0.8_eV": {"here": 0, "at_the_same_sites_in_the_perfect_film": 0}}, "rough_addition_to_the_shifts_beside_the_defect_if_it_were_alone,_with_no_background_or_free_carriers,_as_a_point_charge_in_the_film's_calculated_static_permittivity_eV": -0.18, "mean_seconds_for_one_hole_on_16_vCPUs,_with_the_last_two_starting_from_r²SCAN's_orbitals": {"the start in PBEsol": 268, "r²SCAN": 462, "LAK": 550, "HSE06": 2866}, "run_times": ["r²SCAN ground state, with core levels and field gradients, in VASP, 2 runs (168 to 169 atoms): 597 to 766 s each on 16 vCPUs (AMD EPYC, Intel Xeon).", "single points with a core hole in r²SCAN, then LAK, then HSE06, in VASP, 2 runs (169 atoms): 3,652 to 4,644 s each on 16 vCPUs (AMD EPYC).", "LAK ground state, with core levels and field gradients, in VASP (169 atoms): 920 s on 16 vCPUs (Intel Xeon).", "HSE06 ground state, with core levels and field gradients, in VASP (169 atoms): 3,217 s on 16 vCPUs (AMD EPYC)."]}